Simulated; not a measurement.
{"formula": "BaIn2Te2Se2", "space_group": "Cccm", "property": "band gap under pressure", "method": {"name": "r²SCAN+rVV10, from cells of slightly less and more volume with the shape and atoms relaxed, at 0 K", "program": "dft", "known_error": "In our tests of r²SCAN on nine mostly stiff crystals without moments, the gap's dE/d ln V was on average 1.0 eV from the measured one and its dE/dP 7 meV per GPa, though a soft crystal's error per GPa can be many times that."}, "notes": ["The slopes leave out spin–orbit coupling, which can change them.", "The remaining notes are on the crystal's structure and ground state.", "The gap in r²SCAN+rVV10 is typically 20 to 30% too narrow, by our tests.", "With spin–orbit coupling a gap in r²SCAN+rVV10 is usually too narrow, so it needn't be nearer the real one than the gap without."], "caution": "Some of these results are doubtful; see the notes after them.", "values": {"gap_slope_with_pressure_meV_per_GPa": -10.5, "gap_slope_with_log_volume_eV": 0.28, "least_direct_gap_slope_with_log_volume_eV": -0.39, "hydrostatic_bulk_modulus_GPa": 26.5}, "structure": {"cell": {"a": 7.017, "b": 11.779, "c": 11.765}, "sites": [["Ba", "4a", 0, 0, 0.25], ["In", "8l", 0.009, 0.2682, 0], ["Te", "8k", 0.25, 0.25, 0.3194], ["Se", "8l", 0.2217, 0.081, 0]], "relaxed_in": "r²SCAN+rVV10", "starting_structure": "a calculated one, made by putting other elements into a structure from the Materials Project or the Crystallography Open Database and relaxing it with the learned potential PET-OMat"}, "ground_state": {"method": "r²SCAN+rVV10", "program": "dft", "energy_above_hull_meV_per_atom": 17, "band_gap_eV": 1.81, "band_gap_with_spin_orbit_eV": 1.67, "magnetic_order": "none"}, "notes_on_the_results": {"notes": ["With 2% less and more volume (steps of 0.02 in ln V), and the shape and atoms relaxed, the pressure changes by +0.56 and −0.50 GPa, which is a bulk modulus of 26.5 GPa. Each 1% of volume changes a by 0.19%, b by 0.42% and c by 0.39%.", "The r²SCAN+rVV10 gap changes by −5 meV when squeezed and by +6 meV when stretched, so dE/d ln V is 0.28 eV and dE/dP is −10.5 meV per GPa.", "The least direct gap changes by +9 meV when squeezed and by −6 meV when stretched, so its dE/d ln V is −0.39 eV and its dE/dP is 14.9 meV per GPa.", "A slope of under 1 eV in the volume is within the method's error, so even its sign is unsure."]}, "run_times": {"this_property": ["r²SCAN+rVV10 relaxation in a fixed cell, 6 runs (14 atoms, 96 k-points): from 13 s (1 step) to 32 s (4 steps) on 16 vCPUs (AMD EPYC), summing to 2.4 min.", "r²SCAN+rVV10 single point with band energies, 3 runs (14 atoms, 24 k-points, bands at 24 k-points): 8 to 10 s each on 16 vCPUs (AMD EPYC), summing to 27 s.", "Together these used 46 vCPU-minutes."]}}